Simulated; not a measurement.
{"formula": "Sc2SnP", "space_group": "Cmcm", "property": "relaxed structure and formation energy", "method": {"name": "r²SCAN", "program": "dft", "known_error": "On compounds other than oxides and halides in our tests, it missed measured formation enthalpies by 0.06 eV per atom and volumes by 1.6% on average. Its competing phases and elements may have used any of our builds. Put on one zero, their energies agreed within 0.13 meV per atom in nine of ten, but about one magnetic run in fifty ended in another state."}, "notes": ["A learned potential took the relaxation's first steps, and DFT finished it. No distortion of lower symmetry was looked for, except any that an order of spins or orbitals brings, so the crystal may be unstable against one.", "The values with spin–orbit coupling rest on a further run, with no atom moved. All the others leave it out.", "The hull is built from a list of measured and predicted phases of these elements, in the same method. Most of those were relaxed by a learned potential and then loosely by DFT, which in a few left the potential's cell as it was.", "In our tests the cohesive energies of 22 transition metals missed by 0.4 eV per atom on average, and a compound carries its elements' errors in proportion.", "The states at the Fermi level are averaged over about 0.1 eV.", "A label such as Sc1 counts that element's sites, in the structure's order.", "r²SCAN puts grey tin, the reference for Sn, about 0.1 eV per atom too far below white tin, the metal (against the real difference in Mehl et al., arXiv:2010.07168). So a metal's formation energy can be about 0.1 eV too high for each Sn atom, as our fit to measured intermetallics also finds, with a wide scatter. That changes its energy above the hull only where elemental Sn is a competing phase."], "caution": "Some of these results are doubtful; see the notes after them.", "values": {"formation_energy_eV_per_atom": -1.117, "energy_above_hull_meV_per_atom": 77, "cohesive_energy_eV_per_atom": 4.79, "band_gap_eV": 0.0, "states_at_fermi_level_per_eV_per_atom": 0.38, "unenhanced_sommerfeld_coefficient_mJ_per_K2_per_mol_of_atoms": 0.9, "density_g_per_cm3": 4.63, "volume_Å3_per_atom": 21.46, "magnetic_order": "none", "formation_energy_with_spin_orbit_eV_per_atom": -1.118, "band_gap_with_spin_orbit_eV": 0.0, "states_at_fermi_level_with_spin_orbit_per_eV_per_atom": 0.38, "dimensions_of_bonding": 3, "is_polar": false, "nearest_neighbours_Å": {"Sc–P": 2.55, "Sc–Sn": 2.86}, "neighbours": {"Sc1": "1 P at 2.55 Å, 6 Sn (4 at 2.86 and 2 at 3.28 Å) and 2 Sc at 3.63 Å", "Sc2": "5 P (1 at 2.56 and 4 at 2.83 Å) and 1 Sn at 3.05 Å", "Sn": "7 Sc (4 at 2.86, 1 at 3.05 and 2 at 3.28 Å) and 2 Sn at 2.93 Å", "P": "6 Sc (1 at 2.55, 1 at 2.56 and 4 at 2.83 Å) [PSc₆ octahedron, uneven bonds]"}, "lowest_mixture_of_other_formulas": [{"formula": "ScP", "space_group": "Fm-3m", "share_of_atoms": 0.5, "formation_energy_eV_per_atom": -1.693, "structure_is_from": "the Materials Project"}, {"formula": "ScSn", "space_group": "I4_1/amd", "share_of_atoms": 0.5, "formation_energy_eV_per_atom": -0.695, "structure_is_by_analogy": true}], "energy_above_that_mixture_meV_per_atom": 77}, "structure": {"cell": {"a": 4.021, "b": 21.496, "c": 3.972}, "sites": [["Sc", "4c", 0, 0.0706, 0.25], ["Sc", "4c", 0, 0.308, 0.25], ["Sn", "4c", 0, 0.45, 0.25], ["P", "4c", 0, 0.1891, 0.25]], "relaxed_in": "r²SCAN", "before_relaxation": {"source": "a guess, made by putting other elements into a known structure and scaling its cell", "space_group": "Cmcm", "cell": {"a": 4.025, "b": 21.471, "c": 3.887}, "sites": [["Sc", "4c", 0, 0.0662, 0.25], ["Sc", "4c", 0, 0.3124, 0.25], ["Sn", "4c", 0, 0.4553, 0.25], ["P", "4c", 0, 0.1879, 0.25]]}}, "notes_on_the_results": {"notes": ["Through its 1 P, Sc1 shares corners with 5 Sc (Sc–P–Sc 91 to 180°). Through its 5 P, Sc2 shares edges with 8 Sc, and corners with 9 Sc (Sc–P–Sc 91 to 180°). That count leaves out Sn.", "The formation energy is relative to hcp Sc (ferromagnetic in r²SCAN, unlike the real metal; the moments lower that metal by about 40 meV per Sc atom), grey Sn and black P (measured enthalpies usually start from red P or else from white P, which lies higher).", "Another structure of this formula, one from Alexandria in space group R-3m, lies 46 meV per atom below the crystal. That structure has a formation energy of −1.163 eV per atom and 21.7 Å³ per atom, and is listed with 4 atoms in its primitive cell. On its own mesh of k-points, that structure's gap is zero in r²SCAN.", "No lower state came from starting with parallel or opposed spins."]}, "run_times": {"relaxation_and_ground_state": ["The learned potential PET-MAD, first guess at the structure, which DFT may not use (8 atoms): 13 s on 4 vCPUs (Intel Xeon).", "r²SCAN single point, 10 runs (8 atoms): from 7 s (196 k-points, light settings) to 44 s (243 k-points, spin-polarised, light settings) on 4 vCPUs (Intel Xeon), summing to 3.6 min.", "r²SCAN single point, 4 runs (16 atoms, spin-polarised, light settings): from 10 s (98 k-points) to 20 s (135 k-points) on 16 vCPUs, summing to 61 s.", "r²SCAN relaxation (8 atoms, 270 k-points, 6 steps): 10 s on 16 vCPUs (Intel Xeon).", "r²SCAN single point with band energies (8 atoms, 256 k-points, bands at 212 k-points): 10 s on 16 vCPUs (Intel Xeon).", "r²SCAN single point with density of states (8 atoms, 100 k-points, 800-point k-mesh for the density of states): 31 s on 4 vCPUs (Intel Xeon).", "r²SCAN+SOC single point with density of states (8 atoms, 100 k-points, 800-point k-mesh for the density of states): 21 s on 16 vCPUs (Intel Xeon).", "Together these used 45 vCPU-minutes."]}}